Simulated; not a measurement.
{"formula": "Ca3Rh", "space_group": "P6_3/m", "property": "electric field gradients and quadrupole couplings", "method": {"name": "r²SCAN", "program": "dft", "known_error": "In our tests on 74 crystals, 83 quadrupole couplings of various elements lay typically 10% from the measured ones, and within 25% four times in five, though small ones can be far off."}, "notes": ["The gradients are for atoms at rest. Vzz is the tensor's principal value of largest size. A coupling is the size of eQVzz/h, for the isotope's tabulated quadrupole moment Q (Stone, IAEA, INDC(NDS)-0833, 2021)."], "caution": "Some of these results are doubtful; see the notes after them.", "values": {"sites": {"Ca": {"Vzz_1e21_V_per_m2": 1.96, "asymmetry": 0.22, "Vzz_axis": "at right angles to c", "isotope": "43Ca", "quadrupole_coupling_size_MHz": 1.93, "highest_NQR_line_MHz": 0.412}, "Rh": {"Vzz_1e21_V_per_m2": 2.83, "asymmetry": 0.0}}}, "structure": {"cell": {"a": 7.902, "c": 4.447}, "sites": [["Ca", "6h", 0.3945, 0.091, 0.25], ["Rh", "2c", "1/3", "2/3", 0.25]], "relaxed_in": "r²SCAN", "starting_structure": "a calculated one from the Open Quantum Materials Database"}, "ground_state": {"method": "r²SCAN", "program": "dft", "energy_above_hull_meV_per_atom": 26, "magnetic_order": "none"}, "notes_on_the_results": {"notes": ["At Rh, a coarser mesh of k-points may change the gradient by up to a quarter, or by 0.04 × 10²¹ V/m² where it is small.", "The remaining notes are on the crystal's structure and ground state.", "The crystal lies 26 meV per atom above another structure of this formula, one built by analogy with a form of Eu₃Rh, in space group Pnma."]}, "run_times": {"this_property": ["r²SCAN single point with electric field gradients, 2 runs (8 atoms): 11 s (896 k-points) and 17 s (1,944 k-points) on 16 vCPUs (Intel Xeon)."]}}